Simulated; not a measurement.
{"formula": "Mg2SiO4", "space_group": "Fd-3m", "property": "point defect", "of": {"defect": "O vacancy"}, "method": {"name": "HSE06 supercell at one k-point, with the atoms held where r²SCAN left them after a search in PBEsol, and corrected for its size", "program": "VASP 6.6.1, with our DFT code for the band gap and the permittivities, and pydefect 0.10.1 for the correction", "known_error": "Seven anion vacancies' levels were 0.5 eV from measured ones on average."}, "notes": ["Charges from +2 to −2 were calculated, in a supercell of 84 atoms whose images lie 9.9 Å apart. There, at one mean-value k-point, away from Γ, VASP relaxed eight defect structures with PBEsol, and then, with r²SCAN, the best at each charge that the defect held. A relaxation stops, often at its first step in the second functional, once it is predicted to gain under 4 meV more in the first or 8 meV in the second, and that gain is counted. One that runs out of steps may have up to 50 meV left. The size correction (after Kumagai and Oba) uses a static permittivity of 7.5.", "The remaining notes are on the crystal's structure and ground state.", "A real form can lie above another if it is made at high pressure or temperature. DFT can also misrank two forms, as r²SCAN puts rutile above anatase, and hcp Co above bcc.", "The gap in r²SCAN is typically 20 to 30% too narrow, by our tests."], "caution": "Some of these results are doubtful; see the notes after them.", "values": {"host_band_gap_eV": 6.98, "stable_charges": [2, 1, 0, -1], "transition_levels": [{"charges": "+2/+1", "above_valence_band_eV": 3.1, "below_conduction_band_eV": 3.88}, {"charges": "+1/0", "above_valence_band_eV": 3.46, "below_conduction_band_eV": 3.52}, {"charges": "0/-1", "above_valence_band_eV": 6.76, "below_conduction_band_eV": 0.22}]}, "structure": {"origin_choice": 2, "cell": {"a": 8.061}, "sites": [["Mg", "16c", 0, 0, 0], ["Si", "8b", 0.375, 0.375, 0.375], ["O", "32e", 0.2558, 0.2558, 0.2558]], "relaxed_in": "r²SCAN", "starting_structure": "a calculated one from the Materials Project"}, "ground_state": {"method": "r²SCAN", "program": "our DFT code", "energy_above_hull_meV_per_atom": 55, "magnetic_order": "none"}, "notes_on_the_results": {"notes": ["VASP then ran HSE06 on four of the defect's structures and on the perfect cell, with the atoms held. Those are the states that were stable in r²SCAN or might become so, and the hybrid hasn't tested any other charge. The valence-band top is the perfect cell's highest level, moved by r²SCAN's step from its k-point to the true top, and the gap of 7.0 eV is HSE06's by our DFT code.", "As the Fermi level rises through the gap, the defect's charge goes from +2 to +1, then 0, then −1. (+2/+1) lies 3.10 eV above the valence-band top and 3.88 eV below the conduction-band bottom. (+1/0) lies 3.46 eV above the valence-band top and 3.52 eV below the conduction-band bottom. (0/−1) lies 6.76 eV above the valence-band top and 0.22 eV below the conduction-band bottom.", "Counting from the valence-band top, the study from r²SCAN's energies, in the same gap, has (+2/+1) at 2.99 eV; (+1/0) at 3.57 eV; (0/−1) at 6.82 eV.", "At a charge of +2, its nearest Si (at first 1.66 Å away) moves about 0.8 Å outwards. At a charge of +1, with one unpaired electron and 40% of the atoms' spin on one Si, its nearest Si (at first 1.66 Å away) moves about 0.15 Å outwards. At a charge of 0, its nearest Si (at first 1.66 Å away) moves about 0.05 Å inwards. At a charge of −1, with one unpaired electron and 57% of the atoms' spin on one Si and three Mg, its nearest Si (at first 1.66 Å away) moves about 0.05 Å inwards.", "HSE06 often makes so wide a gap too narrow, by a few tenths of an eV or, in the widest, by over 2 eV, so levels may lie further from one edge or both than is given, and one just inside the true gap may be missed.", "The remaining notes are on the crystal's structure and ground state.", "The crystal lies 55 meV per atom above another structure of this formula, a measured one (COD 9014297) in space group Pnma."]}, "run_times": {"this_property": ["Our DFT code, r²SCAN single point (14 atoms, 4×4×4 k-mesh): 2 s on 4 vCPUs (AMD EPYC 9R45).", "Our DFT code, HSE06 single point with band energies (14 atoms, 4×4×4 k-mesh, bands at 1 k-point): 18 s on 16 vCPUs (AMD EPYC).", "Our DFT code, r²SCAN single point with band energies (14 atoms, 5×5×5 k-mesh, bands at 4 k-points): 6 s on 4 vCPUs (AMD EPYC).", "Our DFT code, r²SCAN DFPT Γ-point phonons, permittivity and Born charges with their ground state (14 atoms, 4×4×4 k-mesh, further k-points of its own for the field's response): 22 s on 4 vCPUs (AMD EPYC 9R45).", "pydefect, finite-size charge corrections, 14 runs: 2 to 3 s each on 4 vCPUs, summing to 31 s.", "Its runs, timed or not, include those on the perfect crystal, and the semilocal search for the defect's structures."]}}